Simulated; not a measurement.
{"material": "amorphous N₃₈Si₃₇C₂₅ at 2.584 g/cm³", "family": "covalent amorphous films", "design": {"base": "Si", "second": "C", "second_percent": 25, "third": "N", "third_percent": 38, "fourth": null, "fourth_percent": 0, "packing": 86}, "nominal_atomic_percent": {"C": 25.0, "N": 38.0, "Si": 37.0}, "method": "One cell of this glass, which learned potentials quenched from the melt and DFT then relaxed. One cell's values scatter about the glass's. Springs hindered gas molecules from forming while it was hot, and where there is Si they also hinder any O from bonding to C or H. The density is an input. So fast a quench leaves far more dangling bonds than a real film has, and the composition may really crystallise or unmix. VASP then calculated the cells in r²SCAN+rVV10 at one k-point, without spin. A cell counts as relaxed if no force is over 0.15 eV/Å. A learned potential proposes how the ions follow a strain or a field, and directions in which it slides are pinned. That can leave one cell's modulus a fifth too high. The moduli are Voigt's averages, an upper bound. Neighbours are counted within 0.4 Å of the sum of their covalent radii but not across four-membered rings, and their means are over the atoms other than hydrogen. The mean bond length averages each kind of bond's median, and leaves out bonds to hydrogen. The formation energy is from the elements' crystals and molecules, whose runs had their own cutoff and k-meshes, with no correction. The electrons' responses are plain r²SCAN's. The spectrum is of independent electrons on a finer mesh, with the empty bands raised by HSE06's shift. The index is at 633 nm, from ε∞ in a finite field, with that spectrum's dispersion. A defect's absorption can pull a cell's index below √ε∞.", "check_against_measurements": {"summary": "Against measurements on deposited films, at their measured densities, this method's mean error, and its root-mean-square error in a change, were: Young's modulus 15% high and 31% (9 cases, and 4 with no value); index 31% high and 76% (10 cases, and 7 with no value); dielectric constant κ 4% low and 23% (13 cases, and 1 with no value). Over amorphous materials of all sorts, they were 1% high and 2% for 50 bond lengths, and 1% high and 13% for 53 coordination numbers. The index did no better than predicting no change. No formation energy or thermal conductivity was compared.", "properties": {"Young's modulus": {"bar": "missed, with an error in a change of 31%, against a bar of 22% and 143% for predicting no change", "least_change_taken_as_resolved": "37%"}, "dielectric constant κ": {"bar": "missed, with an error in a change of 23%, against a bar of 15% and 40% for predicting no change", "least_change_taken_as_resolved": "27%"}, "mean bond length": {"bar": "missed, with an error in a change of 2.7% among films, against a bar of 2% and 22% for predicting no change", "least_change_taken_as_resolved": "4%"}, "mean coordination number": {"bar": "missed, with an error in a change of 13% (15% among films), against a bar of 10% and 69% for predicting no change", "least_change_taken_as_resolved": "17%"}}, "failed": {"refractive index": "an error in a change of 76%, against a bar of 3.5% and 18% for predicting no change"}}, "atoms_in_the_cell": {"C": 25, "N": 38, "Si": 37}, "density_g_per_cm3": 2.584, "youngs_modulus_gpa": 222.44, "mean_coordination": 3.38, "mean_bond_length_angstrom": 1.755, "formation_energy_ev_per_atom": -0.463, "pressure_gpa": -9.105, "bulk_modulus_gpa": 124.371, "shear_modulus_gpa": 92.536, "hse06_gap_between_levels_at_gamma_ev": 1.451, "failures": ["It gave no response to a field. Its ε∞ was very uneven or far too large, as a level in the gap can make it, and is left out."], "structure_from_the_learned_potential": {"cubic_cell_side_angstrom": 10.635, "positions_angstrom": {"C": [[5.435, 10.096, 0.214], [4.567, 6.776, 2.616], [9.453, 5.098, 9.772], [4.193, 0.357, 0.395], [3.721, 8.207, 4.655], [4.11, 3.106, 4.395], [9.472, 2.162, 4.091], [9.22, 0.755, 4.248], [2.936, 2.968, 3.731], [5.351, 3.15, 4.34], [9.729, 4.255, 4.527], [8.631, 7.754, 8.1], [8.215, 8.921, 8.867], [1.795, 3.718, 3.715], [4.338, 1.133, 1.506], [6.683, 3.244, 4.183], [7.981, 4.851, 9.32], [9.42, 2.942, 5.288], [8.035, 0.401, 5.261], [2.314, 7.534, 6.68], [7.851, 10.019, 9.279], [4.153, 7.398, 3.614], [9.639, 3.301, 3.084], [1.017, 7.406, 7.061], [3.508, 7.693, 6.091]], "N": [[1.464, 8.162, 2.046], [0.994, 6.395, 4.283], [2.557, 0.028, 3.343], [2.856, 0.189, 8.305], [5.488, 1.016, 8.396], [0.592, 9.221, 4.668], [5.055, 6.72, 10.243], [7.577, 5.911, 3.655], [10.477, 10.423, 2.129], [0.72, 5.195, 1.465], [9.664, 6.938, 2.102], [1.417, 3.6, 9.374], [3.103, 5.292, 8.608], [8.249, 5.244, 6.735], [6.832, 2.87, 7.069], [9.178, 7.312, 5.136], [5.378, 3.978, 9.132], [3.48, 2.703, 7.336], [3.018, 8.705, 10.207], [8.528, 3.496, 2.084], [7.977, 8.981, 3.307], [3.46, 4.768, 0.815], [1.456, 2.062, 1.57], [9.662, 2.893, 8.055], [1.137, 4.067, 6.546], [7.057, 2.208, 10.447], [5.482, 10.245, 3.607], [6.612, 8.549, 5.883], [6.233, 4.678, 1.28], [0.347, 7.369, 10.222], [4.989, 8.894, 8.241], [8.916, 10.095, 6.178], [9.87, 2.028, 0.189], [7.7, 0.657, 1.873], [3.857, 0.155, 6.028], [5.819, 6.373, 7.64], [1.182, 10.303, 10.608], [0.902, 1.162, 6.348]], "Si": [[3.864, 10.047, 4.409], [2.625, 1.127, 6.873], [4.788, 5.75, 1.135], [1.463, 8.546, 0.312], [2.741, 10.421, 9.933], [0.75, 6.643, 2.581], [8.501, 7.344, 3.281], [6.833, 9.679, 4.511], [7.539, 2.314, 5.561], [10.428, 6.958, 8.603], [10.325, 3.346, 9.603], [6.537, 0.597, 9.728], [2.495, 4.696, 10.177], [0.918, 4.712, 4.898], [5.896, 0.183, 1.963], [0.391, 0.889, 0.873], [1.178, 9.609, 3.035], [8.296, 2.077, 1.01], [8.88, 10.395, 2.755], [10.469, 10.598, 5.465], [0.75, 3.531, 2.269], [0.345, 7.616, 5.314], [6.639, 3.918, 10.326], [10.112, 6.114, 0.57], [5.251, 7.835, 6.908], [2.345, 3.949, 7.8], [7.184, 4.407, 2.744], [4.71, 8.435, 9.969], [4.448, 10.436, 7.706], [8.319, 8.465, 6.362], [0.012, 2.689, 6.651], [5.245, 2.678, 7.929], [7.52, 6.174, 8.03], [8.165, 3.783, 7.739], [8.563, 5.571, 5.089], [2.853, 1.571, 2.486], [4.802, 5.623, 8.87]]}}, "structure_relaxed_by_dft": {"cubic_cell_side_angstrom": 10.635, "positions_angstrom": {"C": [[5.428, 10.086, 0.156], [4.621, 6.792, 2.753], [9.421, 5.134, 9.754], [4.177, 0.331, 0.404], [4.083, 8.053, 5.113], [4.14, 3.137, 4.412], [9.415, 2.178, 4.091], [9.238, 0.751, 4.239], [2.949, 2.928, 3.739], [5.373, 3.186, 4.327], [9.733, 4.252, 4.493], [8.557, 7.742, 8.138], [8.152, 8.923, 8.876], [1.83, 3.698, 3.729], [4.37, 1.107, 1.513], [6.726, 3.258, 4.183], [7.938, 4.852, 9.305], [9.438, 2.958, 5.284], [8.111, 0.395, 5.282], [2.041, 7.5, 6.762], [7.836, 10.048, 9.27], [4.387, 7.282, 3.866], [9.614, 3.3, 3.09], [0.676, 7.382, 7.139], [2.941, 7.649, 5.919]], "N": [[1.491, 8.137, 2.035], [0.983, 6.39, 4.278], [2.642, 10.555, 3.385], [2.858, 0.229, 8.308], [5.47, 1.039, 8.395], [0.586, 9.197, 4.652], [5.084, 6.745, 10.205], [7.579, 5.916, 3.624], [10.526, 10.413, 2.143], [0.678, 5.149, 1.528], [9.675, 6.943, 2.108], [1.409, 3.655, 9.373], [3.101, 5.327, 8.597], [8.231, 5.246, 6.715], [6.828, 2.856, 7.055], [9.168, 7.291, 5.088], [5.368, 4.015, 9.089], [3.465, 2.741, 7.332], [3.017, 8.692, 10.158], [8.527, 3.507, 2.062], [8.025, 8.992, 3.274], [3.412, 4.913, 0.834], [1.489, 2.015, 1.599], [9.654, 2.913, 8.055], [1.118, 4.084, 6.534], [7.034, 2.226, 10.452], [5.538, 10.192, 3.629], [6.79, 8.588, 5.86], [6.213, 4.713, 1.267], [0.341, 7.317, 10.245], [4.927, 8.868, 8.076], [9.0, 10.105, 6.22], [9.887, 2.038, 0.201], [7.725, 0.642, 1.836], [3.869, 0.209, 6.032], [5.766, 6.407, 7.52], [1.172, 10.276, 10.592], [0.919, 1.19, 6.336]], "Si": [[3.968, 10.008, 4.486], [2.622, 1.171, 6.88], [4.795, 5.813, 1.143], [1.458, 8.508, 0.285], [2.73, 10.417, 9.927], [0.746, 6.633, 2.592], [8.526, 7.351, 3.296], [6.942, 9.685, 4.499], [7.539, 2.309, 5.535], [10.324, 6.942, 8.635], [10.309, 3.385, 9.609], [6.524, 0.623, 9.715], [2.509, 4.741, 10.155], [0.93, 4.732, 4.884], [5.924, 0.141, 1.946], [0.409, 0.872, 0.874], [1.211, 9.567, 3.041], [8.296, 2.088, 0.996], [8.921, 10.397, 2.733], [10.51, 10.589, 5.465], [0.756, 3.498, 2.275], [0.324, 7.591, 5.361], [6.614, 3.941, 10.306], [10.086, 6.078, 0.597], [5.399, 7.92, 6.683], [2.326, 3.995, 7.785], [7.182, 4.419, 2.73], [4.708, 8.438, 9.866], [4.439, 10.458, 7.685], [8.448, 8.463, 6.387], [0.01, 2.701, 6.657], [5.237, 2.7, 7.907], [7.469, 6.185, 7.989], [8.15, 3.787, 7.722], [8.536, 5.55, 5.066], [2.893, 1.51, 2.516], [4.8, 5.67, 8.803]]}}, "run_times": ["melt and quenches on learned NEPs in LAMMPS, and an anneal on PET-MAD-S 1.6, 6 runs (100 atoms): 4,591 to 4,744 s each on 4 vCPUs (AMD EPYC).", "r²SCAN+rVV10 relaxation in VASP, 6 runs (100 atoms): 446 to 3,617 s each on 16 vCPUs (AMD EPYC, Intel Xeon).", "r²SCAN response to a field in VASP, 2 runs (100 atoms): 633 to 2,403 s each on 16 vCPUs (AMD EPYC, Intel Xeon).", "r²SCAN+rVV10 force constants in VASP, 2 runs (100 atoms): 513 to 716 s each on 16 vCPUs (AMD EPYC).", "r²SCAN+rVV10 elastic constants in VASP, 6 runs (100 atoms): 478 to 9,777 s each on 16 vCPUs (AMD EPYC, Intel Xeon).", "HSE06 levels in VASP, 4 runs (100 atoms): 113 to 1,985 s each on 16 vCPUs (AMD EPYC).", "r²SCAN optical spectrum in VASP, 4 runs (100 atoms): 574 to 765 s each on 16 vCPUs (AMD EPYC, Intel Xeon).", "r²SCAN response to a field in VASP, with no result, 2 runs: 69 to 415 s each on 16 vCPUs (AMD EPYC, Intel Xeon).", "r²SCAN response to a field in VASP (again, by damped steps, as the Born charges had missed their sum rule) (100 atoms): 5,034 s on 16 vCPUs (AMD EPYC)."]}